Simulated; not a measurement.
{"formula": "NdSe2", "space_group": "P2_1/c", "property": "refractive index and optical absorption", "method": {"name": "r²SCAN+rVV10 by independent particles, moved to HSE06's gap, without excitons, local fields, phonons or spin–orbit coupling", "program": "our DFT code"}, "notes": ["Local fields, which are strong in a molecule or a molecular ion, would lower the index most along its bonds, and can halve the birefringence. The 4f electrons of Nd are held in the core, so every transition from or to them is missing, and the real crystal can absorb light below these onsets.", "The onsets share the error of HSE06's gap. In our tests on six semiconductors with 4f electrons in the core, HSE06's gap was narrower than the measured one, mostly an edge of absorption, by 0.35 eV on average and by up to 0.6.", "The remaining notes are on the crystal's structure and ground state.", "Nd is calculated as trivalent, with its 4f electrons held in the core, so their moment and levels are left out. Its PAW file is pslibrary's, regenerated with an added f projector that was set by agreement with VASP."], "caution": "The crystal's structure or ground state is in some doubt; see the notes after the results.", "structure": {"cell": {"a": 8.479, "b": 4.178, "c": 8.383, "beta": 90.11}, "sites": [["Nd", "4e", 0.2255, 0.2216, 0.3733], ["Se", "4e", 0.1318, 0.7434, 0.1252], ["Se", "4e", 0.498, 0.6826, 0.3822]], "relaxed_in": "r²SCAN+rVV10", "starting_structure": "a calculated one from the Materials Project"}, "values": {"refractive_index_at_long_wavelengths": 3.42, "electronic_permittivity": 11.9, "refractive_index_at_589_nm": 4.38, "refractive_index_at_589_nm_by_polarisation": {"along a": 3.17, "along c": 4.94, "along b": 5.02}, "birefringence_at_long_wavelengths": 1.006, "birefringence_at_589_nm": 1.847, "abbe_number": null, "onset_of_direct_absorption_at_1_per_μm_eV": 1.77, "onset_above_band_gap_eV": 1.34, "onset_of_direct_absorption_at_10_per_μm_eV": 1.82, "direct_absorption_at_589_nm_per_μm": 43, "efficiency_of_an_ideal_solar_cell_0.5_μm_thick_by_direct_absorption_percent": 3.1}, "ground_state": {"method": "r²SCAN+rVV10", "program": "our DFT code", "energy_above_hull_meV_per_atom": 0, "magnetic_order_without_4f_moments": "none"}, "notes_on_the_results": {"notes": ["Every transition is moved up by 0.38 eV, which makes the least direct gap 1.21 eV, as in HSE06. The band gap in HSE06 is 0.43 eV, and without phonons nothing is absorbed between the two.", "The transition across r²SCAN+rVV10's least direct gap, at Γ, is forbidden or nearly so: its Kane energy 2|p|²/m is under 0.01 eV. The first transition at that point whose mean Kane energy is 1 eV or more lies 1.80 eV higher.", "Direct absorption that is under 1 per μm, but can still matter in a thick piece, begins at the least direct gap of 1.21 eV.", "Some polarisation reaches 1 per μm at 1.76 eV, and at 1.97 eV all of them do, a spread of 0.20 eV. The first polarisation lies along c and the last along a, 89° apart.", "Up to 8 eV, the mean ε₂, smoothed, has peaks of 17 at 2.1 eV and 13 at 5.5 eV.", "Light of 589 nm lies above the direct gap, so the index there is the real part of a complex one, which we haven't tested and which can change fast with the wavelength. The mean index doesn't rise from 656 nm to 486, where it is 4.90 and 3.16, so it has no Abbe number.", "The mean indices, the absorption, its onsets and the efficiency are from n and k averaged over the three principal polarisations, whose permittivities are the eigenvalues of the complex tensor. The electronic permittivity is the mean of those eigenvalues in the static limit, and so needn't be the mean index squared. At 589 nm the three polarisations have indices of 3.17, 4.94 and 5.02, and coefficients 4πk/λ of 3.0, 70 and 55 per μm. The onsets that are given for single polarisations are for linear ones, which needn't be these. Where the polarisations differ much, a real film or powder can be far from their mean, depending on its grains' size and orientation.", "Sunlight (AM1.5G) offers 66.8 mA/cm² above the band gap of 0.43 eV, of which a film 500 nm thick on a mirror, with no reflection at its front, absorbs 21.6 by direct transitions. With only the radiative loss of a perfect absorber with that gap, a film's efficiency would be 3.1%. With so indirect a gap a real film also absorbs with a phonon's help, as silicon does, and could be far more efficient.", "The remaining notes are on the crystal's structure and ground state.", "Learned potentials relaxed some other structures of this formula and put them higher, and DFT didn't calculate them, so one may still be lower.", "In r²SCAN+rVV10, a gap as narrow as this crystal's is often half the real one, or less."], "on_the_method": {"known_error": "We have no test with 4f electrons held in the core, and in our tests on 54 other crystals with direct gaps over 1.2 eV, it missed the refractive index measured below the gap by 3% on average."}}, "run_times": {"this_property": ["Our DFT code, HSE06 single point with band energies (12 atoms, 72 k-points, bands at 2 k-points): 4.2 min on 16 vCPUs (AMD EPYC).", "Our DFT code, r²SCAN+rVV10 single point with independent-particle optics, 2 runs (12 atoms, 108 k-points): 14 s (1 k-point for the optics, 39 empty bands) and 11 min (75 empty bands) on 16 vCPUs (AMD EPYC).", "Together these used 4.1 vCPU-hours."]}}